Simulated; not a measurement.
{"formula": "Er5Tl3", "space_group": "P6_3/mcm", "property": "Bader charges", "method": {"name": "r²SCAN, with Bader's analysis of the density", "program": "our DFT code", "known_error": "In our tests on ten compounds of lanthanides with 4f in the core, our DFT code's charge on the lanthanide was 0.03 to 0.08 e higher than VASP's, and no other element's differed by more."}, "notes": ["Sites are numbered by element in the order of the structure's list, and are given only where an element's atoms differ by 0.05 e or more.", "A Bader charge is not an oxidation state: in a salt it's usually smaller, and in an alloy it also counts how the atoms share the space.", "Our own script averages the atoms' charges, and gives any maximum of the density on a bond between two like atoms of a non-metal or metalloid to those atoms.", "Electrons between the atoms, as in an electride, count as an atom's unless the density has a maximum there.", "The values leave out spin–orbit coupling.", "The remaining notes are on the crystal's structure and ground state.", "Er is calculated as trivalent, with its 4f electrons held in the core, so their moment and levels are left out. Its PAW file is pslibrary's, regenerated with an added f projector that was set by agreement with VASP.", "The ground state's values with spin–orbit coupling are our DFT code's without it, plus the changes that VASP finds in r²SCAN, since our DFT code can't add it with our PAW files that hold 4f electrons in the core."], "structure": {"cell": {"a": 8.875, "c": 6.553}, "sites": [["Er", "4d", "1/3", "2/3", 0], ["Er", "6g", 0.2365, 0, 0.25], ["Tl", "6g", 0.5981, 0, 0.25]], "relaxed_in": "r²SCAN", "starting_structure": "a calculated one from the Materials Project"}, "values": {"mean_charges_e": {"Er": 1.26, "Tl": -2.1}, "charges_of_unlike_sites_e": {"Er1": 1.4, "Er2": 1.17}, "mean_basin_volumes_Å3": {"Er": 21.3, "Tl": 39.1}}, "ground_state": {"method": "r²SCAN", "program": "our DFT code", "energy_above_hull_meV_per_atom": 6, "magnetic_order_without_4f_moments": "none"}, "notes_on_the_results": {"notes": ["The remaining notes are on the crystal's structure and ground state.", "An estimate puts this formula's other structure higher. It rests on a stored DFT result in our DFT code's r²SCAN+rVV10, shifted by a fit to the scale of our DFT code's r²SCAN. Only the shift depends on a structure that a learned potential relaxed."]}, "run_times": {"this_property": ["Our DFT code, r²SCAN single point with Bader charges (16 atoms, 288 k-points): 17 s on 16 vCPUs (AMD EPYC)."]}}